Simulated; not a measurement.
{"series": "Core levels after adsorption of the monoaminosilanes on bare W(110)", "what_changes": "the amino group", "about": "These values are gathered from the members' own records, and the series may have further members that aren't given here. A pair of members is compared in the methods that have both. The methods disagree on it if two put it in opposite orders, each by more than any stated margin, and it's otherwise too close to tell if one is within that margin. Signs are counted likewise. A percentage is null where the mean size is within the margin. Agreement between methods doesn't show that they're right.", "quantities": [{"quantity": "Si 2p3/2 binding energy from the Fermi level, in eV", "methods_and_checks": ["Plane-wave PAW DFT in VASP 6.6.1, as the difference of total energies with and without a core hole, corrected on a surface for the hole's periodic images. Each functional takes the same structure, which r²SCAN+rVV10 in our DFT code relaxed, mostly from a learned potential's proposal. Each element's binding energies are tied to one measured line, so the functionals' agreement on their size shows little, and it's their changes between members that test them. The runs have a frozen core, and on our test molecules r²SCAN's 2p shifts of Al, Si, P and S were on average 6 to 7% larger than all-electron PySCF's, by up to 0.6 eV, and some metals' were off by as large a share or more. A small shift whose initial- and final-state parts nearly cancel can be off by a larger one. A member with unlike atoms of an element gives the sort that its note names. Unless the quantity names an element, that atom can be of another element from one member to the next, as the one that binds comes first. Outside metals each face has its own zero, its vacuum level, so a change of binding energy between faces includes that of their potentials, and spectra wouldn't show it as it stands. Members can differ in their site and coverage, and their own records have the known errors."], "members": [{"member": "SiH3(NiPr2)", "note": "2p3/2 of Si in SiH3(NiPr2), bonded to N and 3 H, and to 3 W of the surface; its own record has a doubt; its sort is unchecked against measurements", "r²SCAN": 100.36, "RPBE": 100.38, "PBEsol": 100.38}, {"member": "SiH3(NSi2H6)", "note": "2p3/2 of Si in SiH3(NSi2H6), bonded to 3 H and N, and to 2 W of the surface; only 1 of the 3 such atoms; its own record has a doubt; its sort is unchecked against measurements", "r²SCAN": 100.52, "RPBE": 100.51, "PBEsol": 100.5}], "agreement": {"margin": 0.1, "all methods": {"on_each_member's_sign": {"agree": 2, "disagree": 0}, "on_each_pair's_order": {"agree": 1, "disagree": 0}}, "RPBE against r²SCAN": {"on_each_member's_sign": {"agree": 2, "disagree": 0}, "on_each_pair's_order": {"agree": 1, "disagree": 0}, "mean_difference": 0.005, "mean_absolute_difference_as_percent_of_the_mean_size": 0.0, "mean_absolute_difference_in_changes_between_members_as_percent_of_their_mean_size": 18.7}, "PBEsol against r²SCAN": {"on_each_member's_sign": {"agree": 2, "disagree": 0}, "on_each_pair's_order": {"agree": 1, "disagree": 0}, "mean_difference": 0.0, "mean_absolute_difference_as_percent_of_the_mean_size": 0.0, "mean_absolute_difference_in_changes_between_members_as_percent_of_their_mean_size": 25.0}}}, {"quantity": "shift of the named atom's line from the free molecule's, in eV", "methods_and_checks": ["Plane-wave PAW DFT in VASP 6.6.1, as the difference of total energies with and without a core hole, corrected on a surface for the hole's periodic images. Each functional takes the same structure, which r²SCAN+rVV10 in our DFT code relaxed, mostly from a learned potential's proposal. Each element's binding energies are tied to one measured line, so the functionals' agreement on their size shows little, and it's their changes between members that test them. The runs have a frozen core, and on our test molecules r²SCAN's 2p shifts of Al, Si, P and S were on average 6 to 7% larger than all-electron PySCF's, by up to 0.6 eV, and some metals' were off by as large a share or more. A small shift whose initial- and final-state parts nearly cancel can be off by a larger one. A member with unlike atoms of an element gives the sort that its note names. Unless the quantity names an element, that atom can be of another element from one member to the next, as the one that binds comes first. Outside metals each face has its own zero, its vacuum level, so a change of binding energy between faces includes that of their potentials, and spectra wouldn't show it as it stands. Members can differ in their site and coverage, and their own records have the known errors."], "members": [{"member": "SiH3(NiPr2)", "note": "2p3/2 of Si in SiH3(NiPr2), bonded to N and 3 H, and to 3 W of the surface; counted from free SiH3(NiPr2)'s Si bonded to 3 H and N; its own record has a doubt; its sort is unchecked against measurements", "r²SCAN": -1.14, "RPBE": -1.29, "PBEsol": -1.09}, {"member": "SiH3(NSi2H6)", "note": "2p3/2 of Si in SiH3(NSi2H6), bonded to 3 H and N, and to 2 W of the surface; only 1 of the 3 such atoms; counted from free SiH3(NSi2H6)'s Si bonded to 3 H and N; its own record has a doubt; its sort is unchecked against measurements", "r²SCAN": -1.73, "RPBE": -1.89, "PBEsol": -1.69}], "agreement": {"margin": 0.1, "all methods": {"on_each_member's_sign": {"agree": 2, "disagree": 0}, "on_each_pair's_order": {"agree": 1, "disagree": 0}}, "RPBE against r²SCAN": {"on_each_member's_sign": {"agree": 2, "disagree": 0}, "on_each_pair's_order": {"agree": 1, "disagree": 0}, "mean_difference": -0.155, "mean_absolute_difference_as_percent_of_the_mean_size": 10.8, "mean_absolute_difference_in_changes_between_members_as_percent_of_their_mean_size": 1.7}, "PBEsol against r²SCAN": {"on_each_member's_sign": {"agree": 2, "disagree": 0}, "on_each_pair's_order": {"agree": 1, "disagree": 0}, "mean_difference": 0.045, "mean_absolute_difference_as_percent_of_the_mean_size": 3.1, "mean_absolute_difference_in_changes_between_members_as_percent_of_their_mean_size": 1.7}}}, {"quantity": "N 1s binding energy from the Fermi level, in eV", "methods_and_checks": ["Plane-wave PAW DFT in VASP 6.6.1, as the difference of total energies with and without a core hole, corrected on a surface for the hole's periodic images. Each functional takes the same structure, which r²SCAN+rVV10 in our DFT code relaxed, mostly from a learned potential's proposal. Each element's binding energies are tied to one measured line, so the functionals' agreement on their size shows little, and it's their changes between members that test them. The runs have a frozen core, and on our test molecules r²SCAN's 2p shifts of Al, Si, P and S were on average 6 to 7% larger than all-electron PySCF's, by up to 0.6 eV, and some metals' were off by as large a share or more. A small shift whose initial- and final-state parts nearly cancel can be off by a larger one. A member with unlike atoms of an element gives the sort that its note names. Unless the quantity names an element, that atom can be of another element from one member to the next, as the one that binds comes first. Outside metals each face has its own zero, its vacuum level, so a change of binding energy between faces includes that of their potentials, and spectra wouldn't show it as it stands. Members can differ in their site and coverage, and their own records have the known errors."], "members": [{"member": "SiH3(NiPr2)", "note": "1s of N in SiH3(NiPr2), bonded to 2 C and Si; its own record has a doubt; its sort is unchecked against measurements", "r²SCAN": 397.99, "RPBE": 398.06, "PBEsol": 398.18}, {"member": "SiH3(NSi2H6)", "note": "1s of N in SiH3(NSi2H6), bonded to 3 Si, and to W of the surface; its own record has a doubt; its sort is unchecked against measurements", "r²SCAN": 397.4, "RPBE": 397.43, "PBEsol": 397.61}], "agreement": {"margin": 0.1, "all methods": {"on_each_member's_sign": {"agree": 2, "disagree": 0}, "on_each_pair's_order": {"agree": 1, "disagree": 0}}, "RPBE against r²SCAN": {"on_each_member's_sign": {"agree": 2, "disagree": 0}, "on_each_pair's_order": {"agree": 1, "disagree": 0}, "mean_difference": 0.05, "mean_absolute_difference_as_percent_of_the_mean_size": 0.0, "mean_absolute_difference_in_changes_between_members_as_percent_of_their_mean_size": 6.8}, "PBEsol against r²SCAN": {"on_each_member's_sign": {"agree": 2, "disagree": 0}, "on_each_pair's_order": {"agree": 1, "disagree": 0}, "mean_difference": 0.2, "mean_absolute_difference_as_percent_of_the_mean_size": 0.1, "mean_absolute_difference_in_changes_between_members_as_percent_of_their_mean_size": 3.4}}}, {"quantity": "shift from the substrate's own line, of a surface atom that the species has changed, in eV", "methods_and_checks": ["Plane-wave PAW DFT in VASP 6.6.1, as the difference of total energies with and without a core hole, corrected on a surface for the hole's periodic images. Each functional takes the same structure, which r²SCAN+rVV10 in our DFT code relaxed, mostly from a learned potential's proposal. Each element's binding energies are tied to one measured line, so the functionals' agreement on their size shows little, and it's their changes between members that test them. The runs have a frozen core, and on our test molecules r²SCAN's 2p shifts of Al, Si, P and S were on average 6 to 7% larger than all-electron PySCF's, by up to 0.6 eV, and some metals' were off by as large a share or more. A small shift whose initial- and final-state parts nearly cancel can be off by a larger one. A member with unlike atoms of an element gives the sort that its note names. Unless the quantity names an element, that atom can be of another element from one member to the next, as the one that binds comes first. Outside metals each face has its own zero, its vacuum level, so a change of binding energy between faces includes that of their potentials, and spectra wouldn't show it as it stands. Members can differ in their site and coverage, and their own records have the known errors."], "members": [{"member": "SiH3(NiPr2)", "note": "4f7/2 of surface W bonded to H and 10 W, and to Si of the species; its own record has a doubt; its sort is unchecked against measurements", "r²SCAN": -0.32, "RPBE": -0.3, "PBEsol": -0.3}, {"member": "SiH3(NSi2H6)", "note": "4f7/2 of surface W bonded to 10 W, and to N of the species; its own record has a doubt; its sort is unchecked against measurements", "r²SCAN": -0.09, "RPBE": -0.09, "PBEsol": -0.09}], "agreement": {"margin": 0.1, "all methods": {"on_each_member's_sign": {"agree": 1, "disagree": 0, "too_close_to_tell": 1}, "on_each_pair's_order": {"agree": 1, "disagree": 0}}, "RPBE against r²SCAN": {"on_each_member's_sign": {"agree": 1, "disagree": 0, "too_close_to_tell": 1}, "on_each_pair's_order": {"agree": 1, "disagree": 0}, "mean_difference": 0.01, "mean_absolute_difference_as_percent_of_the_mean_size": 4.9, "mean_absolute_difference_in_changes_between_members_as_percent_of_their_mean_size": 8.7}, "PBEsol against r²SCAN": {"on_each_member's_sign": {"agree": 1, "disagree": 0, "too_close_to_tell": 1}, "on_each_pair's_order": {"agree": 1, "disagree": 0}, "mean_difference": 0.01, "mean_absolute_difference_as_percent_of_the_mean_size": 4.9, "mean_absolute_difference_in_changes_between_members_as_percent_of_their_mean_size": 8.7}}}]}